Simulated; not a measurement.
{"formula": "Ag5SbS4Br2", "space_group": "Amm2", "property": "refractive index and optical absorption", "method": {"name": "r²SCAN by independent particles, moved to HSE06's gap, without excitons, local fields, phonons or spin–orbit coupling", "program": "dft", "known_error": "In our tests on 54 crystals with direct gaps over 1.2 eV, it missed the refractive index measured below the gap by 3% on average, while Abbe numbers were about a quarter too high, and absorption near the edge was often only half the measured."}, "notes": ["If p, d or f levels of Sb form a band edge, spin–orbit coupling mixes them, which can brighten a weak or forbidden transition, though not one that parity forbids, and can shrink the spread between polarisations.", "The onsets share the error of HSE06's gap. In our tests on 80 compounds of Cu or Ag, HSE06 missed the measured gap by 0.35 eV on average, and was usually too narrow.", "The remaining notes are on the crystal's structure and ground state.", "r²SCAN puts Cu's and Ag's filled d levels too high, so such a compound's gap is typically 0.6 to 1.1 eV too narrow, and can close."], "caution": "Some of these results are doubtful; see the notes after them.", "values": {"refractive_index_at_long_wavelengths": 2.52, "electronic_permittivity": 6.36, "refractive_index_at_589_nm": 2.92, "refractive_index_at_589_nm_by_polarisation": {"along a": 2.92, "along b": 2.91, "along c": 2.94}, "birefringence_at_long_wavelengths": 0.049, "birefringence_at_589_nm": 0.037, "abbe_number": null, "onset_of_direct_absorption_at_1_per_μm_eV": 1.81, "onset_above_band_gap_eV": 0.15, "onset_of_direct_absorption_at_10_per_μm_eV": 2.43, "direct_absorption_at_589_nm_per_μm": 5.2, "efficiency_of_an_ideal_solar_cell_0.5_μm_thick_by_direct_absorption_percent": 24.2}, "structure": {"cell": {"a": 7.771, "b": 11.672, "c": 6.377}, "sites": [["Ag", "2a", 0, 0, 0], ["Ag", "8f", 0.2784, 0.1928, 0.435], ["Sb", "2b", 0.5, 0, 0.028], ["S", "4c", 0.2533, 0, 0.2478], ["S", "4e", 0.5, 0.1649, 0.8086], ["Br", "4d", 0, 0.1685, 0.6975]], "relaxed_in": "r²SCAN", "starting_structure": "a calculated one, made by putting other elements into a structure from the Materials Project or the Crystallography Open Database and relaxing it with the learned potential PET-OMat"}, "ground_state": {"method": "r²SCAN", "program": "dft", "energy_above_hull_meV_per_atom": 7, "magnetic_order": "none"}, "notes_on_the_results": {"notes": ["Every transition is moved up by 0.68 eV, which makes the least direct gap 1.68 eV, as in HSE06. The band gap in HSE06 is 1.66 eV, and without phonons nothing is absorbed between the two.", "The transition across r²SCAN's least direct gap, at Γ, is forbidden or nearly so: its Kane energy 2|p|²/m is under 0.01 eV. The first transition at that point whose mean Kane energy is 1 eV or more lies 0.09 eV higher.", "Some polarisation reaches 1 per μm at 1.76 eV, and at 1.97 eV all of them do, a spread of 0.20 eV. By axis, it is first reached at 1.96 eV along a, 1.76 eV along b and 1.97 eV along c.", "Up to 9 eV, the mean ε₂, smoothed by 0.1 eV, has peaks of 4.4 at 2.8 eV, 7.7 at 4.6 eV, 6.4 at 6.1 eV and 6.5 at 7.6 eV.", "Light of 589 nm lies above the direct gap, so the index there is the real part of a complex one, which we haven't tested and which can change fast with the wavelength. The mean index rises by 0.1111 from 656 to 486 nm, for an Abbe number of 17.3, which doesn't count, since the crystal absorbs at or near those wavelengths.", "Sunlight (AM1.5G) offers 23.9 mA/cm² above the band gap of 1.66 eV, of which a film 500 nm thick on a mirror, with no reflection at its front, absorbs 19.4. With only the radiative loss of a perfect absorber with that gap, a film's efficiency would be 24.2%."]}, "run_times": {"this_property": ["HSE06 single point with band energies (12 atoms, 90 k-points, bands at 7 k-points): 56 s on 16 vCPUs (Intel Xeon).", "r²SCAN single point with independent-particle optics (12 atoms, 144 k-points, 72-point k-mesh for the optics, 128 bands, k·p interpolation between the k-points): 79 s on 4 vCPUs (Intel Xeon).", "r²SCAN single point with independent-particle optics (12 atoms, 144 k-points, 1 k-point for the optics, 19 empty bands): 84 s on 4 vCPUs (Intel Xeon).", "Together these used 26 vCPU-minutes."]}}